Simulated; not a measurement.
{"formula": "Cu3PS4", "space_group": "Pmn2_1", "property": "relaxed structure and ground state", "method": {"name": "PBE0", "program": "dft", "in_general": "The crystal is relaxed with density functional theory in a plane-wave PAW code, using PBE0, a hybrid functional with a quarter of exact exchange, with spin. DFT starts from a learned potential's guess (PET-MAD or PET-OMat) where that lies near the starting structure, and from the starting structure too where the guess goes far. A few collinear magnetic orders are tried wherever a moment survives, and the relaxation keeps the starting symmetry unless such an order lowers it. All this is at 0 K, for perfectly ordered crystals, without zero-point energy, spin–orbit coupling, a Hubbard U or long-range dispersion forces. Here r²SCAN relaxes each crystal first and searches its magnetic orders. PBE0 then relaxes it again on a coarser k-mesh, and its energy is corrected to the usual mesh by the change that r²SCAN shows between the two. In HSE06, where we tested it, that leaves an error of about 2 meV per atom in an insulator, and up to 20 in a metal. Where both functionals give a crystal no moments and a gap of over 0.15 eV, and r²SCAN shows that the coarser mesh displaces its structure, that is corrected in the same way.", "caveats": ["Here k is in the reciprocal axes of the conventional cell. PBE0 is meant for wide gaps. In our tests, those that it put under 5 eV were 0.5 eV too wide on average, though ZnO's and AgCl's were a little too narrow."]}, "values": {"volume_Å3_per_atom": 17.57, "density_g_per_cm3": 4.13, "formation_energy_eV_per_atom": -0.412, "band_gap_eV": 3.19, "least_direct_gap_eV": 3.23, "magnetic_order": "none"}, "structure": {"cell": {"a": 7.293, "b": 6.341, "c": 6.078}, "sites": [["Cu", "2a", 0, 0.1469, 0], ["Cu", "4b", 0.2461, 0.3227, 0.4913], ["P", "2a", 0, 0.8236, 0.5022], ["S", "2a", 0, 0.1284, 0.6199], ["S", "2a", 0, 0.818, 0.1627], ["S", "4b", 0.2327, 0.6698, 0.6144]], "relaxed_in": "PBE0", "starting_structure": "a measured one from the Crystallography Open Database", "before_relaxation": {"space_group": "Pmn2_1", "cell": {"a": 7.282, "b": 6.339, "c": 6.075}, "sites": [["Cu", "2a", 0, 0.1475, 0], ["Cu", "4b", 0.2456, 0.3216, 0.489], ["P", "2a", 0, 0.8234, 0.5016], ["S", "2a", 0, 0.1281, 0.6193], ["S", "2a", 0, 0.8175, 0.1601], ["S", "4b", 0.233, 0.668, 0.6119]]}}, "measured": ["Measured at an unlisted temperature: a = 7.282 Å, b = 6.339 Å and c = 6.075 Å (Zeitschrift für Kristallographie 217, 51, 2002; COD 8104123). The relaxed volume is 0.2% larger. In the measured cell, the relaxed fractional coordinates put every atom within 0.02 Å of its measured place."], "notes_on_the_results": {"notes": ["Relaxed Cu₃PS₄: space group Pmn2_1, 16 atoms in the primitive cell, 17.57 Å³ per atom, 4.13 g/cm³", "Neighbours: Cu1 has 4 S (2 at 2.31 and 2 at 2.37 Å) [CuS₄ tetrahedron]. Cu2 has 4 S (2 at 2.30, 1 at 2.31 and 1 at 2.33 Å) [CuS₄ tetrahedron, angles 105 to 114°]. P has 4 S (2 at 2.06 and 2 at 2.07 Å). S1 has 1 P at 2.06 Å and 3 Cu at 2.31 Å. S2 has 1 P at 2.06 Å and 3 Cu (2 at 2.30 and 1 at 2.31 Å). S3 has 1 P at 2.07 Å and 3 Cu (1 at 2.30, 1 at 2.33 and 1 at 2.37 Å). The shortest Cu–Cu distance is 3.51 Å.", "Formation energy: −0.412 eV per atom, from fcc Cu (space group Fm-3m), black P (space group Cmce; measured enthalpies usually start from red P or else from white P, which lies higher) and orthorhombic S₈ (space group Fddd).", "Magnetism: no moments.", "r²SCAN had relaxed the crystal to 17.14 Å³ per atom.", "Band gap (PBE0): 3.19 eV, indirect, from the zone-boundary point k = (0, 0.5, 0) to a point near k = (0, 0, 0.43). The least direct gap is 3.23 eV, at Γ. On this structure r²SCAN's gap is 1.56 eV, from the zone-boundary point k = (0, 0.5, 0) to Γ, and its least direct gap is 1.59 eV. Here k is in the reciprocal axes of the conventional cell. PBE0 is meant for wide gaps. In our tests, those that it put under 5 eV were 0.5 eV too wide on average, though ZnO's and AgCl's were a little too narrow."]}, "run_times": {"this_calculation": ["r²SCAN single point, 4 runs (16 atoms): from 12 s (3×3×3 k-mesh) to 33 s (192 k-points) on 4 vCPUs (AMD EPYC), summing to 77 s.", "r²SCAN relaxation (16 atoms, 36 k-points, 5 steps): 13 s on 4 vCPUs (AMD EPYC).", "PBE0 relaxation (16 atoms, 3×3×3 k-mesh, 6 steps): 75 s on 16 vCPUs (AMD EPYC).", "r²SCAN single point with band energies (16 atoms, 36 k-points, bands at 72 k-points): 20 s on 16 vCPUs (Intel Xeon).", "r²SCAN single point with band energies (16 atoms, 36 k-points, bands at 22 k-points): 27 s on 4 vCPUs (Intel Xeon).", "PBE0 single point with band energies (16 atoms, 36 k-points, bands at 3 k-points): 63 s on 16 vCPUs (Intel Xeon).", "Together these used 50 vCPU-minutes."]}}